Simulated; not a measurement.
{"formula": "MgZr2Au6", "space_group": "C2/m", "property": "electric field gradients and quadrupole couplings", "method": {"name": "r²SCAN", "program": "dft", "known_error": "These runs use's own PAW data, which differ from the ground state's."}, "notes": ["The gradients are for atoms at rest. Vzz is the tensor's principal value of largest size. A coupling is the size of eQVzz/h, for the isotope's tabulated quadrupole moment Q (Stone, IAEA, INDC(NDS)-0833, 2021). A site's number counts its element's sites in the structure's order.", "Spin–orbit coupling is left out, which can move the gradients at and beside Au. In our tests it moved some heavy elements' by next to nothing, and Bi's in Bi₂Se₃ by over half."], "caution": "Some of these results are doubtful; see the notes after them.", "values": {"sites": {"Mg": {"Vzz_1e21_V_per_m2": 0.28, "asymmetry": 0.19, "isotope": "25Mg", "quadrupole_coupling_size_MHz": 1.35, "highest_NQR_line_MHz": 0.401}, "Zr": {"Vzz_1e21_V_per_m2": -2.98, "asymmetry": 0.68, "isotope": "91Zr", "quadrupole_coupling_size_MHz": 12.7, "highest_NQR_line_MHz": 3.53}, "Au1": {"Vzz_1e21_V_per_m2": -10.5, "asymmetry": 0.93, "Vzz_axis": "towards a neighbouring Au", "isotope": "197Au", "quadrupole_coupling_size_MHz": 139, "highest_NQR_line_MHz": 78.7}, "Au2": {"Vzz_1e21_V_per_m2": -13.2, "asymmetry": 0.62, "Vzz_axis": "at 84° to its shortest bond (to Zr)", "isotope": "197Au", "quadrupole_coupling_size_MHz": 174, "highest_NQR_line_MHz": 92.6}}}, "structure": {"cell": {"a": 4.99, "b": 15.333, "c": 5.003, "beta": 119.56}, "sites": [["Mg", "2a", 0, 0, 0], ["Zr", "4h", 0, 0.1624, 0.5], ["Au", "4i", 0.331, 0, 0.6717], ["Au", "8j", 0.1672, 0.3334, 0.8318]], "relaxed_in": "r²SCAN", "starting_structure": "a calculated one from the Alexandria database"}, "ground_state": {"method": "r²SCAN", "program": "dft", "energy_above_hull_meV_per_atom": 35, "magnetic_order": "none"}, "notes_on_the_results": {"notes": ["By Löwdin's projections in the DFT code, Au1's d orbitals hold 9.71 electrons, and dxy + dx²−y² − (dxz + dyz)/2 − dz² is +0.01, with z along the axis of Vzz; Au2's d orbitals hold 9.61 electrons, and dxy + dx²−y² − (dxz + dyz)/2 − dz² is +0.03, with z along the axis of Vzz. These counts move charge from anions to cations, so they compare only between sites with like neighbours, and to about 0.03 electron. A positive imbalance makes Vzz more positive, but uneven p orbitals, which aren't counted, often outweigh it.", "The gradient at Au1 and Au2 is less sure than the known error says. Those of linear gold(I) were 11 to 38% too small, and those of square-planar gold(III) up to 1.9 mm/s off, most of all where the measured one is near zero.", "At Mg and Zr, a coarser mesh of k-points may change the gradient by up to a quarter, or by 0.04 × 10²¹ V/m² where it is small.", "Where the asymmetry is near 1, Vzz's sign and axis say little."]}, "run_times": {"this_property": ["r²SCAN single point with electric field gradients (9 atoms, 3,072 k-points): 56 s on 16 vCPUs (Intel Xeon).", "r²SCAN single point with electric field gradients on a coarser k-mesh as a check (9 atoms, 1,404 k-points): 54 s on 16 vCPUs (Intel Xeon).", "r²SCAN single point (9 atoms, 600 k-points): 12 s on 16 vCPUs (AMD EPYC).", "Together these used 33 vCPU-minutes."]}}